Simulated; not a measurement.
{"material": "monolayer GaSe on Ni(111)", "family": "contacts to monolayer semiconductors", "design": {"channel": "GaSe", "contact": "Ni", "face": null}, "system": "monolayer GaSe on Ni(111)", "channel": "GaSe", "contact": "Ni", "contact_structure": "fcc", "contact_face": "(111)", "method": "One unstrained sheet on a slab of the contact, relaxed in r²SCAN+rVV10 by our DFT code, with 0.1 eV of Gaussian smearing, from a structure that the learned potential PET-MAD had chosen and relaxed. The free sheet's HSE06 band edges, with spin–orbit shifts from r²SCAN in VASP, are placed by the electrostatic potential at the sheet's innermost atoms. The values are the cells' weighted mean.", "check_against_measurements": {"summary": "Against published spectra of 18 monolayers on clean conductors (such as those of Bruix et al.), hole barriers were 0.20 eV off (root mean square, and 0.64 at worst), and the change from one channel to another 0.13 eV off, while three monolayer transistors' electron barriers (Xing et al. and Liu et al.) were 0.16 to 0.63 eV under the calculated ones. The change from one contact to another is much less sure: in those spectra it was 0.23 eV off, no better than predicting no change (0.20), and in devices, mostly of thicker flakes that were calculated as one sheet, it was 0.34 eV off against 0.42, a gain that rests on one laboratory's series, with only 5 of 14 large calculated changes measured at half their size or more. One more measured contact gave no result, as its relaxation didn't settle. A later comparison, with one spectrum each of MoSSe, WSSe, PtTe₂, phosphorene, arsenene and PbI₂ (such as that of Sakano et al.), was worse: their hole barriers were 0.38 eV off (0.73 for phosphorene), and a change of channel 0.41 eV, against 0.73 for predicting none. Beyond those, only the dichalcogenides of Mo and W, PtSe₂, InSe and GaSe were compared. The other properties, the metallic compounds and most of the other contacts weren't.", "properties": {"electron barrier": {"bar": "missed, with an error of 0.23 eV in a change of contact in spectra, against 0.20 for predicting no change, though it met the bar in devices and, over all the spectra, for a change of channel", "least_change_taken_as_resolved": "0.45 eV"}, "hole barrier": {"bar": "missed, with an error of 0.23 eV in a change of contact in spectra, against 0.20 for predicting no change, though it met the bar in devices and, over all the spectra, for a change of channel", "least_change_taken_as_resolved": "0.45 eV"}}, "failed": {"a barrier's change between two contacts, against spectra": "an error in a change of 0.23 eV, against a bar of 0.40 and 0.20 for predicting no change, though it beat that against devices"}}, "limits": "This is an ideal, clean and static contact to an undoped sheet, unlike a metal that is evaporated straight onto one. The free sheet's edges are moved rigidly, which leaves out the contact's screening of the gap and the mixing of their states. Barriers read from transistors can be far lower. Only pure Fe, Co and Ni have spin, and no charge density wave is looked for, though a contact's free top layer can relax into one. The sheet can shift one thin slab's work function by up to about 0.3 eV.", "caution": "Some of these results are doubtful; see the notes after them.", "definitions": "The electron barrier is the sheet's conduction edge less the Fermi level, and the hole barrier the Fermi level less its valence edge. The spacing is between the two facing planes of atoms. The work of separation parts the two without letting either relax.", "free_sheet": {"structure": "GaSe type", "lattice_A": [3.75, 3.75], "ionisation_energy_eV": 6.312, "electron_affinity_eV": 3.324}, "values": {"electron_barrier_eV": 0.893, "hole_barrier_eV": 2.095, "work_function_of_slab_underside_eV": 4.975, "vacuum_level_change_on_adding_sheet_eV": -0.751, "rigid_work_of_separation_J_per_m2": 0.932, "spacing_between_outer_planes_A": 2.235}, "cells": [{"contact_thickness": "5 planes", "contact_strains": [0.0017, 0.0017], "area_A2": 36.54, "weight": 0.5, "values": {"electron_barrier_eV": 0.873, "hole_barrier_eV": 2.115, "work_function_of_slab_underside_eV": 4.968, "vacuum_level_change_on_adding_sheet_eV": -0.763, "rigid_work_of_separation_J_per_m2": 0.917, "spacing_between_outer_planes_A": 2.241}, "largest_force_eV_per_A": 0.039, "structure_from_learned_potential": {"cell_A": [[-0.0, 6.496, 0.0], [-5.625, -3.248, 0.0], [0.0, 0.0, 28.989]], "symbols": ["Ga", "Ga", "Se", "Se", "Ga", "Ga", "Se", "Se", "Ga", "Ga", "Se", "Se", "Ni", "Ni", "Ni", "Ni", "Ni", "Ni", "Ni", "Ni", "Ni", "Ni", "Ni", "Ni", "Ni", "Ni", "Ni", "Ni", "Ni", "Ni", "Ni", "Ni", "Ni", "Ni", "Ni", "Ni", "Ni", "Ni", "Ni", "Ni", "Ni", "Ni", "Ni", "Ni", "Ni", "Ni", "Ni"], "positions_A": [[-7.845, 1.543, 20.778], [-7.857, 1.508, 18.309], [-7.846, 3.737, 21.915], [-7.859, 3.732, 17.236], [-4.126, 1.587, 20.789], [-4.16, 1.59, 18.319], [-4.098, 3.742, 21.984], [-4.103, 3.73, 17.002], [-5.949, 4.835, 20.779], [-5.923, 4.846, 18.307], [-5.976, 6.983, 21.989], [-5.987, 6.978, 17.008], [0.008, 0.008, 14.911], [-0.803, 2.331, 14.918], [-2.394, 0.468, 14.959], [-4.0, -1.396, 14.925], [-1.588, 4.644, 14.906], [-3.214, 2.783, 14.926], [-4.816, 0.916, 14.925], [-4.554, 2.32, 12.943], [-5.358, -1.856, 12.943], [-1.339, -0.464, 12.943], [-2.947, 4.176, 12.943], [-0.536, 3.712, 12.943], [-2.143, 1.856, 12.943], [-3.75, 0.0, 12.943], [-3.482, 1.392, 10.95], [-4.286, 3.712, 10.95], [-0.268, 5.104, 10.95], [-1.875, 3.248, 10.95], [-5.09, -0.464, 10.95], [-1.072, 0.928, 10.95], [-2.679, -0.928, 10.95], [-2.411, 0.464, 8.967], [-3.214, 2.784, 8.967], [-4.822, 0.928, 8.967], [-0.804, 2.32, 8.967], [-4.018, -1.392, 8.967], [0.0, 0.0, 8.967], [-1.607, 4.64, 8.967], [-1.339, -0.464, 7.0], [-2.143, 1.856, 7.0], [-3.75, 0.0, 7.0], [-5.358, -1.856, 7.0], [-2.947, 4.176, 7.0], [-4.554, 2.32, 7.0], [-0.536, 3.712, 7.0]]}, "structure_after_dft": {"cell_A": [[-0.0, 6.496, 0.0], [-5.625, -3.248, 0.0], [0.0, 0.0, 28.989]], "symbols": ["Ga", "Ga", "Se", "Se", "Ga", "Ga", "Se", "Se", "Ga", "Ga", "Se", "Se", "Ni", "Ni", "Ni", "Ni", "Ni", "Ni", "Ni", "Ni", "Ni", "Ni", "Ni", "Ni", "Ni", "Ni", "Ni", "Ni", "Ni", "Ni", "Ni", "Ni", "Ni", "Ni", "Ni", "Ni", "Ni", "Ni", "Ni", "Ni", "Ni", "Ni", "Ni", "Ni", "Ni", "Ni", "Ni"], "positions_A": [[-7.898, 1.538, 20.856], [-7.916, 1.501, 18.408], [-7.901, 3.726, 21.982], [-7.924, 3.729, 17.32], [-4.174, 1.571, 20.862], [-4.226, 1.595, 18.415], [-4.153, 3.73, 22.033], [-4.161, 3.731, 17.076], [-6.01, 4.823, 20.853], [-5.987, 4.841, 18.402], [-6.029, 6.972, 22.042], [-6.044, 6.975, 17.069], [0.004, 0.006, 14.897], [-0.808, 2.327, 14.899], [-2.4, 0.466, 14.979], [-4.008, -1.398, 14.909], [-1.594, 4.644, 14.896], [-3.218, 2.784, 14.91], [-4.82, 0.918, 14.909], [-4.554, 2.32, 12.927], [-5.358, -1.856, 12.927], [-1.339, -0.464, 12.927], [-2.947, 4.176, 12.927], [-0.536, 3.712, 12.927], [-2.143, 1.856, 12.927], [-3.75, 0.0, 12.927], [-3.482, 1.392, 10.928], [-4.286, 3.712, 10.928], [-0.268, 5.104, 10.928], [-1.875, 3.248, 10.928], [-5.09, -0.464, 10.928], [-1.072, 0.928, 10.928], [-2.679, -0.928, 10.928], [-2.411, 0.464, 8.928], [-3.214, 2.784, 8.928], [-4.822, 0.928, 8.928], [-0.804, 2.32, 8.928], [-4.018, -1.392, 8.928], [0.0, 0.0, 8.928], [-1.607, 4.64, 8.928], [-1.339, -0.464, 6.949], [-2.143, 1.856, 6.949], [-3.75, 0.0, 6.949], [-5.358, -1.856, 6.949], [-2.947, 4.176, 6.949], [-4.554, 2.32, 6.949], [-0.536, 3.712, 6.949]]}}, {"contact_thickness": "6 planes", "contact_strains": [0.0017, 0.0017], "area_A2": 36.54, "weight": 0.5, "values": {"electron_barrier_eV": 0.913, "hole_barrier_eV": 2.075, "work_function_of_slab_underside_eV": 4.981, "vacuum_level_change_on_adding_sheet_eV": -0.739, "rigid_work_of_separation_J_per_m2": 0.947, "spacing_between_outer_planes_A": 2.23}, "largest_force_eV_per_A": 0.04, "structure_from_learned_potential": {"cell_A": [[-0.0, 6.496, 0.0], [-5.625, -3.248, 0.0], [0.0, 0.0, 30.995]], "symbols": ["Ga", "Ga", "Se", "Se", "Ga", "Ga", "Se", "Se", "Ga", "Ga", "Se", "Se", "Ni", "Ni", "Ni", "Ni", "Ni", "Ni", "Ni", "Ni", "Ni", "Ni", "Ni", "Ni", "Ni", "Ni", "Ni", "Ni", "Ni", "Ni", "Ni", "Ni", "Ni", "Ni", "Ni", "Ni", "Ni", "Ni", "Ni", "Ni", "Ni", "Ni", "Ni", "Ni", "Ni", "Ni", "Ni", "Ni", "Ni", "Ni", "Ni", "Ni", "Ni", "Ni"], "positions_A": [[-7.844, 1.543, 22.784], [-7.855, 1.508, 20.314], [-7.845, 3.737, 23.921], [-7.857, 3.733, 19.24], [-4.124, 1.587, 22.794], [-4.159, 1.59, 20.324], [-4.097, 3.742, 23.99], [-4.102, 3.73, 19.006], [-5.948, 4.836, 22.784], [-5.921, 4.846, 20.311], [-5.974, 6.984, 23.994], [-5.985, 6.978, 19.012], [0.007, 0.007, 16.91], [-0.803, 2.33, 16.917], [-2.394, 0.468, 16.959], [-4.001, -1.396, 16.925], [-1.588, 4.644, 16.905], [-3.215, 2.783, 16.926], [-4.817, 0.916, 16.925], [-4.554, 2.32, 14.942], [-5.358, -1.856, 14.942], [-1.339, -0.464, 14.942], [-2.947, 4.176, 14.942], [-0.536, 3.712, 14.942], [-2.143, 1.856, 14.942], [-3.75, 0.0, 14.942], [-3.482, 1.392, 12.949], [-4.286, 3.712, 12.949], [-0.268, 5.104, 12.949], [-1.875, 3.248, 12.949], [-5.09, -0.464, 12.949], [-1.072, 0.928, 12.949], [-2.679, -0.928, 12.949], [-2.411, 0.464, 10.952], [-3.214, 2.784, 10.952], [-4.822, 0.928, 10.952], [-0.804, 2.32, 10.952], [-4.018, -1.392, 10.952], [0.0, 0.0, 10.952], [-1.607, 4.64, 10.952], [-1.339, -0.464, 8.968], [-2.143, 1.856, 8.968], [-3.75, 0.0, 8.968], [-5.358, -1.856, 8.968], [-2.947, 4.176, 8.968], [-4.554, 2.32, 8.968], [-0.536, 3.712, 8.968], [-0.268, 5.104, 7.0], [-1.072, 0.928, 7.0], [-2.679, -0.928, 7.0], [-4.286, 3.712, 7.0], [-1.875, 3.248, 7.0], [-3.482, 1.392, 7.0], [-5.09, -0.464, 7.0]]}, "structure_after_dft": {"cell_A": [[-0.0, 6.496, 0.0], [-5.625, -3.248, 0.0], [0.0, 0.0, 30.995]], "symbols": ["Ga", "Ga", "Se", "Se", "Ga", "Ga", "Se", "Se", "Ga", "Ga", "Se", "Se", "Ni", "Ni", "Ni", "Ni", "Ni", "Ni", "Ni", "Ni", "Ni", "Ni", "Ni", "Ni", "Ni", "Ni", "Ni", "Ni", "Ni", "Ni", "Ni", "Ni", "Ni", "Ni", "Ni", "Ni", "Ni", "Ni", "Ni", "Ni", "Ni", "Ni", "Ni", "Ni", "Ni", "Ni", "Ni", "Ni", "Ni", "Ni", "Ni", "Ni", "Ni", "Ni"], "positions_A": [[-7.91, 1.544, 22.869], [-7.926, 1.503, 20.421], [-7.914, 3.73, 23.997], [-7.934, 3.73, 19.33], [-4.185, 1.574, 22.874], [-4.236, 1.6, 20.426], [-4.166, 3.734, 24.042], [-4.172, 3.734, 19.081], [-6.025, 4.826, 22.866], [-5.996, 4.845, 20.413], [-6.042, 6.976, 24.052], [-6.054, 6.978, 19.074], [0.004, 0.01, 16.915], [-0.808, 2.328, 16.918], [-2.404, 0.469, 16.998], [-4.008, -1.392, 16.924], [-1.595, 4.648, 16.914], [-3.216, 2.785, 16.927], [-4.818, 0.922, 16.925], [-4.554, 2.32, 14.946], [-5.358, -1.856, 14.946], [-1.339, -0.464, 14.946], [-2.947, 4.176, 14.946], [-0.536, 3.712, 14.946], [-2.143, 1.856, 14.946], [-3.75, 0.0, 14.946], [-3.482, 1.392, 12.95], [-4.286, 3.712, 12.95], [-0.268, 5.104, 12.95], [-1.875, 3.248, 12.95], [-5.09, -0.464, 12.95], [-1.072, 0.928, 12.95], [-2.679, -0.928, 12.95], [-2.411, 0.464, 10.946], [-3.214, 2.784, 10.946], [-4.822, 0.928, 10.946], [-0.804, 2.32, 10.946], [-4.018, -1.392, 10.946], [0.0, 0.0, 10.946], [-1.607, 4.64, 10.946], [-1.339, -0.464, 8.948], [-2.143, 1.856, 8.948], [-3.75, 0.0, 8.948], [-5.358, -1.856, 8.948], [-2.947, 4.176, 8.948], [-4.554, 2.32, 8.948], [-0.536, 3.712, 8.948], [-0.268, 5.104, 6.969], [-1.072, 0.928, 6.969], [-2.679, -0.928, 6.969], [-4.286, 3.712, 6.969], [-1.875, 3.248, 6.969], [-3.482, 1.392, 6.969], [-5.09, -0.464, 6.969]]}}], "notes_on_the_results": {"notes": ["some of the sheet's atoms lie about a bond's length from the contact's, so mixed states may lie in its gap"]}, "run_times": ["starting structure from the learned potential PET-MAD, 2 runs (47 to 54 atoms): 64 to 72 s each on 16 vCPUs (AMD EPYC).", "r²SCAN+rVV10 relaxation in our DFT code (47 atoms): 1,707 s on 16 vCPUs (AMD EPYC).", "r²SCAN+rVV10 single point in our DFT code, 2 runs (47 to 54 atoms): 915 to 1,271 s each on 60 vCPUs (AMD EPYC, Intel Xeon).", "r²SCAN+rVV10 single points on the whole and its two parts in our DFT code (47 atoms): 1,958 s on 16 vCPUs (Intel Xeon).", "r²SCAN+rVV10 relaxation in our DFT code (54 atoms): 531 s on 60 vCPUs (AMD EPYC).", "r²SCAN+rVV10 single points on the whole and its two parts in our DFT code (54 atoms): 674 s on 60 vCPUs (Intel Xeon)."]}